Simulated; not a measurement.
{"formula": "Cd3O2S", "space_group": "Cc", "property": "large polarons", "method": {"name": "r²SCAN, by Fröhlich's model and Feynman's solution of it, from the band masses, the Born charges and the vibrations at Γ", "program": "dft", "known_error": "In our tests on six simple semiconductors and halides, the electrons' coupling lay within 20% of the value that follows from measurements in five (listed by Devreese, arXiv:cond-mat/0004497) and was half of it in CuCl (whose measured phonon we took from memory), and holes, edges of d or f bands and compounds of Pb, Bi or Po weren't tested."}, "notes": ["Masses are in electron masses, at the polar phonons' energy from each band edge, and α is the Fröhlich coupling. The model leaves out short-range forces, which can trap a carrier whatever its α.", "The remaining notes are on the crystal's structure and ground state.", "The gap of an oxide of Zn, Cd, In or tetravalent Sn in r²SCAN is often half the real one."], "caution": "Some of these results are doubtful; see the notes after them.", "structure": {"cell": {"a": 6.493, "b": 11.371, "c": 6.449, "beta": 108.76}, "sites": [["Cd", "4a", 0, 0.0804, 0], ["Cd", "4a", 0.0561, 0.2263, 0.5059], ["Cd", "4a", 0.0568, 0.3956, 0.0427], ["O", "4a", 0.4116, 0.2587, 0.6427], ["O", "4a", 0.4101, 0.4185, 0.1387], ["S", "4a", 0.4112, 0.0903, 0.1324]], "relaxed_in": "r²SCAN", "starting_structure": "a calculated one from the Alexandria database"}, "values": {"electron_frohlich_coupling": 0.345, "electron_polaron_binding_meV": 16, "electron_polaron_mass_m_e": 0.1, "hole_frohlich_coupling": 1.15, "hole_polaron_binding_meV": 56, "hole_polaron_mass_m_e": 1.2, "mean_longitudinal_polar_phonon_meV": 48}, "ground_state": {"method": "r²SCAN", "program": "dft", "energy_above_hull_meV_per_atom": 88, "magnetic_order": "none"}, "notes_on_the_results": {"notes": ["ε∞ is 6.55 and ε₀ is 11.7, and 1/ε∞ − 1/ε₀, as a mean over directions, is 0.0670. The longitudinal polar modes that screen most lie between 35 and 57 meV.", "Electrons, at Γ: the conductivity mass is 0.098, and α uses ⟨√m⟩² = 0.091. Summed over the polar modes, α is 0.34, and with a mean phonon of 48 meV the length √(ħ/2mω) is 29.6 Å. The polaron is bound by 16.5 meV, and its mass is 0.10.", "Holes, at Γ: the conductivity mass is 0.90, and α uses ⟨√m⟩² = 1.0. Summed over the polar modes, α is 1.15, and with a mean phonon of 48 meV the length √(ħ/2mω) is 8.9 Å. The polaron is bound by 55.8 meV, and its mass is 1.2. With the band's anisotropy, the coupling adds to the polaron's mass, to first order, as α = 1.76 would in a round band. By direction and band, the masses run from about 0.087 to 3.2 or more, so one mass stands for them only roughly. The band is no ellipsoid, and by a rough estimate its warping could change the polaron's mass by a tenth to a fifth.", "Each band within 0.12 eV of an edge is calculated out to 0.4 Å⁻¹ from it, and interpolated smoothly between the calculated directions. The conductivity mass is from the carriers' mean squared speed in those bands, by Boltzmann's weights. Their kT is set to two fifths of the phonons' energy, so that a parabolic band's current would be carried at that energy.", "For the coupling and the range of masses, a band is taken as a parabola in each direction, which understates α and the polaron's mass where it flattens further out. Where it doesn't reach the phonons' energy, the parabola is fitted where it comes nearest to that, and is rough. In the coupling, a split-off band counts by its Boltzmann factor at 300 K, or is left out if it's over 0.04 eV away and flat in some direction. A polaron's mass is the conductivity mass times the factor that Feynman's whole solution gives for the ellipsoid that best fits its band.", "With so narrow a calculated gap, ε∞ and a light band's mass can be far off, and the polarons' values with them."]}, "run_times": {"this_property": ["r²SCAN DFPT Γ-point phonons, permittivity and Born charges with their ground state (12 atoms, 192 k-points, further k-points of its own for the field's response): 6.4 min on 16 vCPUs (Intel Xeon).", "r²SCAN single point with band energies (12 atoms, 108 k-points, bands at 105 k-points): 16 s on 16 vCPUs (AMD EPYC).", "r²SCAN single point with band energies (12 atoms, 108 k-points, bands at 169 k-points): 85 s on 4 vCPUs (Intel Xeon).", "Together these used 1.9 vCPU-hours."]}}